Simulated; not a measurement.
{"formula": "BaFe2(PO4)2", "space_group": "P1", "property": "electric field gradients and quadrupole couplings", "method": {"name": "r²SCAN+U (U = 2.5 eV on Fe)", "program": "dft", "known_error": "In our tests on 74 crystals, none a known magnet or with a U, 83 quadrupole couplings lay typically 10% from the measured ones, but small ones can be far off, and in four salts with nearly degenerate d orbitals Fe's Mössbauer splittings were mostly 1.6 to 3 times too large."}, "notes": ["The gradients are for atoms at rest. Vzz is the tensor's principal value of largest size. A coupling is the size of eQVzz/h, for the isotope's tabulated quadrupole moment Q (Stone, IAEA, INDC(NDS)-0833, 2021). A site's number counts its element's sites in the structure's order.", "The gradients are those of the magnetic state, whose order, uneven filling of the orbitals or slight distortion can give a site a gradient or an asymmetry that the structure's symmetry forbids. Where it makes a site's atoms differ, the largest is given. An NQR line leaves out the hyperfine field of that order, which would split it.", "The remaining notes are on the crystal's structure and ground state.", "In our tests on oxides, the gap in r²SCAN with a U missed measured ones by 0.5 eV on average, and was about as often too wide as too narrow.", "r²SCAN+U can choose the wrong magnetic order, or give one to a crystal that really has none.", "With a U, an order of the d orbitals can distort a crystal far more than it really does."], "caution": "The crystal's structure or ground state is in some doubt; see the notes after the results.", "structure": {"cell": {"a": 4.882, "b": 4.887, "c": 8.27, "alpha": 73.25, "beta": 73.7, "gamma": 60.16}, "sites": [["Ba", "1a", 0, 0, 0], ["Fe", "1a", 0.1736, 0.1595, 0.4894], ["Fe", "1a", 0.8272, 0.8335, 0.5102], ["P", "1a", 0.4178, 0.4208, 0.7272], ["P", "1a", 0.5768, 0.5699, 0.2721], ["O", "1a", 0.1421, 0.4267, 0.6648], ["O", "1a", 0.2464, 0.8391, 0.335], ["O", "1a", 0.3631, 0.3589, 0.9209], ["O", "1a", 0.4231, 0.7505, 0.6581], ["O", "1a", 0.5653, 0.2433, 0.3321], ["O", "1a", 0.6503, 0.6386, 0.0785], ["O", "1a", 0.7421, 0.147, 0.6606], ["O", "1a", 0.8448, 0.5562, 0.3472]], "relaxed_in": "r²SCAN+U (U = 2.5 eV on Fe)", "starting_structure": "a calculated one from the Materials Project"}, "values": {"sites": {"Ba": {"Vzz_1e21_V_per_m2": 10.3, "asymmetry": 0.05, "isotope": "137Ba", "quadrupole_coupling_size_MHz": 59.0, "highest_NQR_line_MHz": 29.5}, "Fe1": {"Vzz_1e21_V_per_m2": 17.9, "asymmetry": 0.06}, "Fe2": {"Vzz_1e21_V_per_m2": 18.0, "asymmetry": 0.06}, "P1": {"Vzz_1e21_V_per_m2": -2.77, "asymmetry": 0.06}, "P2": {"Vzz_1e21_V_per_m2": -2.73, "asymmetry": 0.29}, "O1": {"Vzz_1e21_V_per_m2": 9.03, "asymmetry": 0.24, "Vzz_axis": "towards a neighbouring P", "isotope": "17O", "quadrupole_coupling_size_MHz": 5.59, "highest_NQR_line_MHz": 1.66}, "O2": {"Vzz_1e21_V_per_m2": 9.26, "asymmetry": 0.24, "Vzz_axis": "towards a neighbouring P", "isotope": "17O", "quadrupole_coupling_size_MHz": 5.73, "highest_NQR_line_MHz": 1.7}, "O3": {"Vzz_1e21_V_per_m2": 7.49, "asymmetry": 0.02, "Vzz_axis": "towards a neighbouring P", "isotope": "17O", "quadrupole_coupling_size_MHz": 4.64, "highest_NQR_line_MHz": 1.39}, "O4": {"Vzz_1e21_V_per_m2": 9.56, "asymmetry": 0.26, "Vzz_axis": "towards a neighbouring P", "isotope": "17O", "quadrupole_coupling_size_MHz": 5.92, "highest_NQR_line_MHz": 1.75}, "O5": {"Vzz_1e21_V_per_m2": 9.21, "asymmetry": 0.17, "Vzz_axis": "towards a neighbouring P", "isotope": "17O", "quadrupole_coupling_size_MHz": 5.7, "highest_NQR_line_MHz": 1.7}, "O6": {"Vzz_1e21_V_per_m2": 7.51, "asymmetry": 0.01, "Vzz_axis": "towards a neighbouring P", "isotope": "17O", "quadrupole_coupling_size_MHz": 4.65, "highest_NQR_line_MHz": 1.39}, "O7": {"Vzz_1e21_V_per_m2": 9.54, "asymmetry": 0.25, "Vzz_axis": "towards a neighbouring P", "isotope": "17O", "quadrupole_coupling_size_MHz": 5.9, "highest_NQR_line_MHz": 1.75}, "O8": {"Vzz_1e21_V_per_m2": 9.65, "asymmetry": 0.34, "Vzz_axis": "towards a neighbouring P", "isotope": "17O", "quadrupole_coupling_size_MHz": 5.97, "highest_NQR_line_MHz": 1.75}}}, "ground_state": {"method": "r²SCAN+U", "program": "dft", "energy_above_hull_meV_per_atom": 0, "magnetic_order": "antiferromagnetic"}, "notes_on_the_results": {"notes": ["By Löwdin's projections, O4's p orbital along the axis of Vzz holds 1.58 electrons, and the two across it 1.80 each on average; O7's p orbital along the axis of Vzz holds 1.58 electrons, and the two across it 1.80 each on average; O8's p orbital along the axis of Vzz holds 1.58 electrons, and the two across it 1.80 each on average. These counts move charge from anions to cations, so they compare only between sites with like neighbours, and to about 0.03 electron. They can explain a change of tens of percent in a gradient, but no smaller one.", "The remaining notes are on the crystal's structure and ground state.", "The crystal's relaxation began in space group R-3 with 13 atoms in the primitive cell, and didn't keep that symmetry.", "The electrons with a U may settle in several states, and this is the lowest that a search found in this cell."]}, "run_times": {"this_property": ["r²SCAN+U single point with electric field gradients (26 atoms, 128 k-points, spin-polarised): 57 s on 16 vCPUs (Intel Xeon).", "r²SCAN+U single point (26 atoms, 128 k-points, spin-polarised): 99 s on 16 vCPUs (AMD EPYC).", "Together these used 42 vCPU-minutes."]}}